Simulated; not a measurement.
{"formula": "K2Mg(SO4)2·2H2O", "space_group": "P-1", "property": "orbital make-up of the electronic states", "method": {"name": "r²SCAN, with Löwdin's projections of the states", "program": "our DFT code", "known_error": "In our tests on 61 crystals, our DFT code and VASP agreed within 0.05 eV on a centre and 1 point on a share nine times in ten, but another choice of orbitals often changes a share by 10 to 60% of itself, and typically moves a centre by 0.1 eV, or by 0.3 for an early metal's d and 0.7 for a metal's p."}, "notes": ["Our DFT code projects the states on free atoms' orbitals, made orthogonal by Löwdin's method, and our own script averages over energy, so counts and shares are approximate.", "A shell's centre is the mean energy of the middle 80% of its filled states, over all its element's atoms, and its marks are the means around their 10% and 90% points. Its count includes its share of the bonds, so a formally empty shell has one too.", "What a shell has below the lowest energy that is counted, as in the 2s bands of N, O and F, is left out, so its count can be short.", "Energies are from the valence-band top, and states are counted down to −12 eV, or −17 for K 3p. A shell may have gaps between its marks, so its centre is a mean and needn't be a level. Weight in a distant band can pull a mark far out, and the centre too.", "The shares of the highest filled and the lowest empty state are means over any states that are degenerate with them. Those within 0.3 eV can differ, since a flatter band nearby can outweigh that state.", "The remaining notes are on the crystal's structure and ground state.", "The gap in r²SCAN is typically 20 to 30% too narrow, by our tests."], "caution": "Some of these results are doubtful; see the notes after them.", "values": {"filled_shells": {"K 3p": {"electrons_per_atom": 6.0, "centre_eV": -10.9, "lower_mark_eV": -11.0, "upper_mark_eV": -10.8}, "H 1s": {"electrons_per_atom": 0.4, "centre_eV": -7.38, "lower_mark_eV": -8.9, "upper_mark_eV": -4.5}, "S 3p": {"electrons_per_atom": 1.2, "centre_eV": -5.82, "lower_mark_eV": -6.7, "upper_mark_eV": -3.6}, "O 2p": {"electrons_per_atom": 5.0, "centre_eV": -2.84, "lower_mark_eV": -7.0, "upper_mark_eV": -0.3}}, "shares_within_0.3_eV_of_the_valence_band_top_percent": {"O 2p": 99, "the rest": 1}, "shares_within_0.3_eV_of_the_conduction_band_bottom_percent": {"H 1s": 9, "O 2p": 4, "the rest": 87}, "shares_of_the_highest_filled_state_percent": {"O 2p": 99, "the rest": 1}, "shares_of_the_lowest_empty_state_percent": {"H 1s": 8, "O 2p": 3, "the rest": 89}}, "structure": {"cell": {"a": 5.414, "b": 6.414, "c": 7.433, "alpha": 112.66, "beta": 93.9, "gamma": 110.63}, "sites": [["K", "2i", 0.3475, 0.7143, 0.2508], ["Mg", "1a", 0, 0, 0], ["H", "2i", 0.0823, 0.1503, 0.7051], ["H", "2i", 0.0841, 0.142, 0.3897], ["S", "2i", 0.3293, 0.6604, 0.7683], ["O", "2i", 0.0335, 0.9872, 0.2693], ["O", "2i", 0.1316, 0.7112, 0.8912], ["O", "2i", 0.2211, 0.3868, 0.6464], ["O", "2i", 0.3665, 0.787, 0.6401], ["O", "2i", 0.4096, 0.2624, 0.0921]], "relaxed_in": "r²SCAN", "starting_structure": "a calculated one from the Open Quantum Materials Database"}, "ground_state": {"method": "r²SCAN", "program": "our DFT code", "energy_above_hull_meV_per_atom": 6, "magnetic_order": "none"}, "notes_on_the_results": {"notes": ["The highest energy at which K 3p holds most of the states is −10.80 eV, and the next band begins 1.50 eV above that.", "The rest of the states lies in shells that aren't named, such as most elements' outer s, or in no orbital, as between the atoms. At the conduction-band bottom it is so large that the named shells are a poor description. Most metals' empty p shells aren't projected on, so their neighbours' counts and shares take in part of that weight."]}, "run_times": {"this_property": ["Our DFT code, r²SCAN single point with density of states (19 atoms, 100 k-points, 1,089-point k-mesh for the density of states): 83 s on 16 vCPUs (Intel Xeon)."]}}